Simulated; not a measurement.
{"material": "amorphous Y₀.₈B₀.₂O₁.₅ on 4H-SiC", "family": "amorphous insulators on GaN and silicon carbide", "design": {"channel": "4H-SiC", "host": "Y", "guest": "B", "share": 0.2, "nitrogen": 0}, "what": "one cell of amorphous Y₀.₈B₀.₂O₁.₅", "formula": "Y32B8O60", "method": "Quenched from the melt with the learned potential PET-MAD, which also gave the vibrations, and relaxed with its cell in r²SCAN (our DFT code). The gap with vibrations is from one snapshot, so its difference from the gap at rest is noisy. A gap is at Γ. It passes over one filled level for every 20 anions, and up to as many empty ones that are spread over fewer than ten atoms. The optical permittivity is from r²SCAN in VASP.", "check_against_measurements": {"summary": "Barriers for holes were compared with 18 photoemission values from three groups, mostly of simple oxides on GaN. A change of insulator within one group's values was 0.63 eV off, against 1.03 eV for predicting no change, but among the metal oxides alone it was hardly better than predicting no change. Barriers for electrons failed the same check (1.6 eV off, no better than no change), and oxynitrides, the interface's own dipole and the other properties are unchecked.", "properties": {"barrier for holes": {"bar": "missed, with an error in a change of 0.63 eV, where 0.5 was allowed and predicting no change gives 1.03", "least_change_taken_as_resolved": "0.65 eV"}}, "failed": {"barrier for electrons": "an error in a change of 1.63 eV, against a bar of 0.50 and 1.60 for predicting no change"}}, "known_limit": "Against 12 measured cases on GaN and SiC, ten of this method's conduction edges were within about 0.8 eV, as often high as low. MgO's was about 3 eV too low, and that of an oxide of Al and Ti 1.5 eV too high. So a change in the barrier for electrons between insulators was no better than predicting none.", "caveats": ["By our own rule, a cell is partly crystallised if its cations' strongest Bragg peak is over half a perfect crystal's. Glassy ones have 0.15 to 0.4 of it, and some lie between.", "The hybrid's gaps of these glasses can miss those of real films by about 2 eV either way. Silica's is 9.9 eV against a measured 8.9 (Afanas'ev and Stesmans, 2000), and MgO's barriers on GaN are 2.3 eV for holes and 0.1 for electrons, against a measured 1.2 and 2.8 (Supardan and colleagues, 2019)."], "quench_ps": 13.8, "partly_crystallised": false, "density_g_cm3": 4.651, "optical_permittivity_zz": 3.48, "gap_ev": {"r2scan": 4.278, "hse06": 5.275, "dielectric_dependent_pbe0": 6.348, "dielectric_dependent_pbe0_with_vibrations": 5.98}, "cations": {"B": {"anions_around": 3.0, "median_bond_angstrom": 1.376}, "Y": {"anions_around": 6.438, "median_bond_angstrom": 2.303}}, "largest_force_left_ev_angstrom": 0.051, "structure_from_learned_potential": {"lattice_angstrom": [[11.202, 0.0, 0.0], [0.0, 11.202, 0.0], [0.0, 0.0, 11.202]], "sites_fractional": [["Y", 0.9595, 0.3732, 0.2583], ["Y", 0.4688, 0.3897, 0.0266], ["O", 0.7658, 0.9422, 0.969], ["B", 0.6615, 0.2294, 0.8762], ["B", 0.4589, 0.7171, 0.0998], ["O", 0.5518, 0.8336, 0.3164], ["Y", 0.2414, 0.5452, 0.5606], ["B", 0.3693, 0.7784, 0.6636], ["O", 0.5582, 0.0722, 0.143], ["O", 0.0826, 0.214, 0.297], ["Y", 0.4223, 0.0351, 0.2868], ["O", 0.5102, 0.6082, 0.0592], ["Y", 0.6926, 0.5732, 0.1597], ["Y", 0.1423, 0.8874, 0.4857], ["O", 0.7833, 0.2254, 0.863], ["O", 0.8192, 0.1163, 0.5909], ["O", 0.1295, 0.2349, 0.8304], ["Y", 0.2136, 0.8351, 0.1247], ["O", 0.019, 0.8862, 0.1844], ["O", 0.7949, 0.3237, 0.3673], ["Y", 0.2162, 0.2139, 0.1375], ["Y", 0.96, 0.237, 0.972], ["Y", 0.0487, 0.3628, 0.7146], ["O", 0.6092, 0.3394, 0.8937], ["O", 0.3095, 0.0238, 0.1231], ["O", 0.1053, 0.5294, 0.8672], ["O", 0.0416, 0.5395, 0.6013], ["O", 0.6078, 0.0137, 0.5869], ["Y", 0.146, 0.7298, 0.8267], ["O", 0.8709, 0.5275, 0.1858], ["Y", 0.1949, 0.523, 0.0598], ["O", 0.7947, 0.859, 0.6716], ["B", 0.9845, 0.553, 0.8554], ["O", 0.2765, 0.8991, 0.3303], ["B", 0.9311, 0.1376, 0.5462], ["Y", 0.1747, 0.223, 0.4695], ["Y", 0.441, 0.3518, 0.3164], ["Y", 0.6727, 0.9052, 0.1364], ["O", 0.9284, 0.5612, 0.4226], ["Y", 0.637, 0.7388, 0.6556], ["O", 0.913, 0.4525, 0.8493], ["O", 0.3165, 0.1995, 0.3229], ["Y", 0.928, 0.7224, 0.6156], ["Y", 0.6926, 0.2092, 0.2355], ["Y", 0.3304, 0.2762, 0.789], ["Y", 0.9512, 0.7065, 0.2633], ["O", 0.2257, 0.3592, 0.6306], ["O", 0.0508, 0.0965, 0.0687], ["O", 0.2197, 0.0605, 0.576], ["O", 0.4904, 0.6273, 0.5467], ["O", 0.0798, 0.3591, 0.0836], ["O", 0.3291, 0.0555, 0.8112], ["O", 0.097, 0.4305, 0.4263], ["O", 0.6948, 0.7726, 0.4616], ["O", 0.1128, 0.6592, 0.1646], ["O", 0.7321, 0.3615, 0.6224], ["O", 0.7731, 0.0196, 0.2843], ["Y", 0.6225, 0.2156, 0.554], ["B", 0.0219, 0.5094, 0.4795], ["O", 0.9526, 0.0521, 0.8413], ["O", 0.3488, 0.8421, 0.5625], ["Y", 0.7678, 0.0266, 0.7864], ["O", 0.3012, 0.6813, 0.7031], ["O", 0.3718, 0.7125, 0.1844], ["O", 0.5905, 0.3809, 0.1854], ["O", 0.3663, 0.461, 0.8767], ["Y", 0.9596, 0.9304, 0.9963], ["Y", 0.4183, 0.0226, 0.643], ["O", 0.7768, 0.749, 0.1752], ["O", 0.0031, 0.2278, 0.5852], ["O", 0.8657, 0.2276, 0.1468], ["O", 0.9513, 0.6679, 0.8309], ["O", 0.4973, 0.8217, 0.0461], ["O", 0.1914, 0.6946, 0.4538], ["O", 0.0884, 0.8477, 0.6751], ["O", 0.4502, 0.215, 0.6437], ["O", 0.6116, 0.6159, 0.8064], ["O", 0.4592, 0.8162, 0.739], ["Y", 0.4344, 0.6455, 0.869], ["Y", 0.3697, 0.7324, 0.3771], ["O", 0.2719, 0.695, 0.9707], ["O", 0.3225, 0.4005, 0.1602], ["O", 0.5511, 0.1865, 0.3726], ["O", 0.5971, 0.1254, 0.8611], ["Y", 0.7847, 0.9495, 0.4768], ["O", 0.5496, 0.427, 0.4767], ["Y", 0.1337, 0.0332, 0.7714], ["Y", 0.7272, 0.4651, 0.777], ["Y", 0.4398, 0.0468, 0.979], ["B", 0.6252, 0.7457, 0.366], ["O", 0.619, 0.6259, 0.3322], ["O", 0.135, 0.8906, 0.9285], ["O", 0.3695, 0.2277, 0.9866], ["O", 0.95, 0.8183, 0.4448], ["B", 0.4795, 0.5257, 0.4822], ["O", 0.9753, 0.0585, 0.461], ["O", 0.7751, 0.5996, 0.6298], ["Y", 0.964, 0.0699, 0.2497], ["Y", 0.744, 0.4827, 0.4703], ["O", 0.3738, 0.5174, 0.414]]}, "structure_after_r2scan": {"lattice_angstrom": [[11.463, -0.077, -0.028], [-0.077, 10.933, -0.216], [-0.028, -0.216, 11.092]], "sites_fractional": [["Y", 0.9617, 0.3685, 0.2613], ["Y", 0.4754, 0.3775, 0.0255], ["O", 0.7428, 0.9385, 0.9522], ["B", 0.6805, 0.2787, 0.9235], ["B", 0.4523, 0.7077, 0.1009], ["O", 0.547, 0.8095, 0.3011], ["Y", 0.2371, 0.5364, 0.5499], ["B", 0.3726, 0.7723, 0.6571], ["O", 0.5557, 0.0599, 0.1484], ["O", 0.0823, 0.2093, 0.2966], ["Y", 0.419, 0.0305, 0.2862], ["O", 0.5076, 0.5984, 0.0639], ["Y", 0.7003, 0.5479, 0.1322], ["Y", 0.1451, 0.8843, 0.4837], ["O", 0.7809, 0.233, 0.8752], ["O", 0.8131, 0.1248, 0.577], ["O", 0.1186, 0.2307, 0.8279], ["Y", 0.2028, 0.8397, 0.1104], ["O", 0.0035, 0.8754, 0.1554], ["O", 0.7978, 0.3197, 0.3684], ["Y", 0.2159, 0.2143, 0.1421], ["Y", 0.9669, 0.2264, 0.9752], ["Y", 0.0452, 0.3676, 0.7203], ["O", 0.672, 0.4054, 0.956], ["O", 0.3133, 0.0205, 0.1198], ["O", 0.1032, 0.5288, 0.8729], ["O", 0.042, 0.5442, 0.6053], ["O", 0.6057, 0.0224, 0.6513], ["Y", 0.153, 0.7188, 0.8172], ["O", 0.8724, 0.5177, 0.1827], ["Y", 0.2082, 0.5236, 0.0663], ["O", 0.8093, 0.8707, 0.6609], ["B", 0.9855, 0.5569, 0.8709], ["O", 0.2714, 0.899, 0.328], ["B", 0.9237, 0.1506, 0.5355], ["Y", 0.1672, 0.2156, 0.4718], ["Y", 0.445, 0.3459, 0.3202], ["Y", 0.6644, 0.8895, 0.1246], ["O", 0.9282, 0.5605, 0.4258], ["Y", 0.6407, 0.7636, 0.6552], ["O", 0.9128, 0.458, 0.8532], ["O", 0.3162, 0.1966, 0.3313], ["Y", 0.9301, 0.7253, 0.6017], ["Y", 0.6943, 0.1974, 0.2393], ["Y", 0.3173, 0.2752, 0.7895], ["Y", 0.946, 0.7004, 0.2443], ["O", 0.2171, 0.3568, 0.6322], ["O", 0.069, 0.0989, 0.0671], ["O", 0.2121, 0.0583, 0.5829], ["O", 0.5095, 0.6421, 0.5383], ["O", 0.0851, 0.3627, 0.0897], ["O", 0.324, 0.0487, 0.8154], ["O", 0.096, 0.4328, 0.4246], ["O", 0.6862, 0.79, 0.4569], ["O", 0.1116, 0.6588, 0.1609], ["O", 0.7211, 0.3708, 0.6314], ["O", 0.7756, 0.0038, 0.2726], ["Y", 0.6164, 0.2164, 0.5687], ["B", 0.0209, 0.5111, 0.4815], ["O", 0.944, 0.0369, 0.8498], ["O", 0.3495, 0.8377, 0.5571], ["Y", 0.765, 0.0392, 0.7833], ["O", 0.3085, 0.6708, 0.6934], ["O", 0.3575, 0.7028, 0.1751], ["O", 0.5901, 0.3659, 0.1937], ["O", 0.3833, 0.4543, 0.8706], ["Y", 0.9244, 0.8653, 0.97], ["Y", 0.4101, 0.0203, 0.6495], ["O", 0.789, 0.7383, 0.1182], ["O", 0.9903, 0.2471, 0.5754], ["O", 0.8677, 0.2156, 0.147], ["O", 0.9534, 0.6774, 0.8594], ["O", 0.4892, 0.811, 0.0421], ["O", 0.1898, 0.6889, 0.4471], ["O", 0.0886, 0.8393, 0.6711], ["O", 0.4431, 0.217, 0.6511], ["O", 0.6187, 0.6433, 0.8076], ["O", 0.4558, 0.8179, 0.7366], ["Y", 0.4426, 0.6491, 0.8686], ["Y", 0.3625, 0.7287, 0.3687], ["O", 0.2742, 0.695, 0.9608], ["O", 0.3331, 0.4008, 0.1656], ["O", 0.5539, 0.1717, 0.383], ["O", 0.581, 0.2093, 0.9346], ["Y", 0.8042, 0.9482, 0.4635], ["O", 0.551, 0.4288, 0.4801], ["Y", 0.1252, 0.0231, 0.7876], ["Y", 0.7351, 0.4941, 0.7793], ["Y", 0.4403, 0.0563, 0.982], ["B", 0.6285, 0.7384, 0.359], ["O", 0.6543, 0.6199, 0.3211], ["O", 0.1181, 0.8773, 0.9266], ["O", 0.35, 0.2283, 0.987], ["O", 0.9531, 0.8187, 0.4296], ["B", 0.4866, 0.5323, 0.4854], ["O", 0.9747, 0.0657, 0.4549], ["O", 0.7755, 0.6141, 0.6262], ["Y", 0.9659, 0.0621, 0.2301], ["Y", 0.7422, 0.4834, 0.4672], ["O", 0.3804, 0.5201, 0.4188]]}, "run_times": ["r²SCAN and HSE06 on the channel's crystal in our DFT code (8 atoms): 8 s on 16 vCPUs (Intel Xeon).", "melt, quench and vibrations of the glass with PET-MAD, 6 runs (100 atoms): 907 to 968 s each on 4 vCPUs (Intel Xeon).", "r²SCAN relaxation of the glass in our DFT code, 6 runs (100 atoms): 92 to 464 s each on 16 vCPUs (AMD EPYC, Intel Xeon).", "levels of the glass in our DFT code, once with HSE06 and twice with dielectric-dependent PBE0, 6 runs (100 atoms): 196 to 310 s each on 16 vCPUs (AMD EPYC, Intel Xeon).", "melt and quench of the insulator on the channel with PET-MAD, 10 runs (280 atoms): 703 to 1,833 s each on 16 vCPUs (AMD EPYC).", "r²SCAN relaxation of the stack in our DFT code, 10 runs (376 atoms): 178 to 495 s each on 16 vCPUs (AMD EPYC, Intel Xeon)."]}